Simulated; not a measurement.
{"formula": "Nd2ScSi2", "space_group": "P4/mbm", "property": "phonon-limited electrical resistivity", "method": {"name": "An attempt at harmonic phonons and their coupling to each spin's electrons by linear response in PBEsol, without spin–orbit coupling", "program": "our DFT code", "known_error": "It leaves out magnons and disorder of the spins, and in our tests it gave 0.24 to 0.79 times the measured resistivities of seven magnets that are ordered at 300 K, and Fe's current a polarisation of 21%, against 77% measured in a film (arXiv:2412.20531), but no crystal in those tests has 4f moments."}, "notes": ["It's in PBEsol since we don't run r²SCAN's linear response on magnets.", "The remaining notes are on the crystal's structure and ground state.", "Nd is calculated as trivalent, with its 4f electrons held in the core, so their moment and levels are left out. Its PAW file is pslibrary's, regenerated with an added f projector that was set by agreement with VASP."], "caution": "The crystal's structure or ground state is in some doubt; see the notes after the results.", "values": {"resistivity_300K_microohm_cm": null}, "structure": {"cell": {"a": 7.391, "c": 4.428}, "sites": [["Nd", "4g", 0.1773, 0.6773, 0], ["Sc", "2b", 0, 0, 0.5], ["Si", "4h", 0.3822, 0.8822, 0.5]], "relaxed_in": "r²SCAN", "starting_structure": "a calculated one from the Materials Project"}, "ground_state": {"method": "r²SCAN", "program": "our DFT code", "energy_above_hull_meV_per_atom": 0, "magnetic_order_without_4f_moments": "ferromagnetic"}, "notes_on_the_results": {"notes": ["No value is given. PBEsol loses its moments, so the response would be of another state than the ground state's. Either state may be the real one.", "The remaining notes are on the crystal's structure and ground state.", "DFT often gives a metal weak moments, outside its 4f shells, that the real one lacks, so this one's may not be real. In the real crystal, ordered 4f spins can induce such weak moments, and set their order."]}, "run_times": {"this_property": ["Our DFT code, PBEsol single point, 3 runs (10 atoms): from 6 s (45 k-points, spin-polarised) to 37 s (384 k-points, spin-polarised) on 4 vCPUs (AMD EPYC), summing to 54 s.", "Our DFT code, PBEsol relaxation (10 atoms, 160 k-points, 5 steps): 30 s on 4 vCPUs (AMD EPYC).", "Together these used 5.6 vCPU-minutes."]}}